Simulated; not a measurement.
{"formula": "CaZn7O8", "space_group": "P3m1", "property": "lattice thermal conductivity", "of": {"temperature_K": 600}, "method": {"name": "the phonons' Boltzmann equation with three-phonon, four-phonon and isotope scattering, and wave-like tunnelling between branches, on forces from r²SCAN", "program": "The DFT code, phono3py 4.13 and FourPhonon 1.3, with our own scripts for the force constants", "known_error": "In our tests near 300 K, some in PBEsol, crystals that were too anharmonic for this method or had imaginary modes came out at 0.3 to 4 times the measured value."}, "notes": ["The crystal is taken as perfectly ordered, and any mixing of its elements on one kind of site, as in a solid solution, would usually lower the conductivity, and greatly if their masses differ widely.", "This cell is nearly made up of copies of a smaller one, whose branches it folds together, so tunnelling's share isn't settled. In our test, on structures that a learned potential relaxed and with its forces, practically pure MgO, Si and AlN in cells of 16 to 64 atoms got 11 to 25% less conductivity than in their own cells, and up to 22% of it counted as tunnelling, against under 1%.", "An element's sites are numbered in the order in which the structure lists them.", "Wavevectors q are in the reciprocal axes of the conventional cell.", "The remaining notes are on the crystal's structure and ground state.", "The gap of an oxide of Zn, Cd, In or tetravalent Sn in r²SCAN is often half the real one."], "caution": "Some of these results are doubtful; see the notes after them.", "structure": {"cell": {"a": 6.603, "c": 5.249}, "sites": [["Ca", "1a", 0, 0, 0], ["Zn", "1b", "1/3", "2/3", 0.4979], ["Zn", "3d", 0.5001, 0.4999, 0.9969], ["Zn", "3d", 0.8285, 0.1715, 0.5015], ["O", "1a", 0, 0, 0.4311], ["O", "1b", "1/3", "2/3", 0.88], ["O", "3d", 0.4987, 0.5013, 0.3769], ["O", "3d", 0.8196, 0.1804, 0.8735]], "relaxed_in": "r²SCAN", "starting_structure": "a calculated one, made by putting other elements into a structure from the Materials Project or the Crystallography Open Database and relaxing it with the learned potential PET-OMat"}, "values": {"conductivity_W_per_m_K": null}, "ground_state": {"method": "r²SCAN", "program": "dft", "energy_above_hull_meV_per_atom": 39, "magnetic_order": "none"}, "notes_on_the_results": {"notes": ["The conductivity isn't settled, since in displacements as large as thermal motion's at 600 K the cubic forces are 30.4% of the harmonic ones, and we trust force constants of the lattice at rest only up to 30%. Its phonons' widths are on average 3.3% of their frequencies. The fitted force constants give no imaginary phonon.", "The solution itself came to 5.83 W/(m K), as a mean over directions. That and the figures below may be far off, and count as no values. In our tests, crystals that were too anharmonic mostly came out at 0.4 to 0.9 times their measured conductivities, but CuI at 4 times. The force constants were fitted to the forces in 86 randomly displaced supercells, with Born charges found by perturbation theory with r²SCAN.", "By direction, the solution came to 5.87 W/(m K) in the plane of a and b, and 5.74 along c.", "The heat capacity is 3.15 MJ/(m³ K). In displacements as large as classical thermal motion's, the cubic forces are 30% of the harmonic ones. The strongest bonds set that figure, which says little of a loosely held atom. Over all the modes, most of which carry little heat, the phonons' widths are on average 3.3% of their frequencies. Four-phonon collisions make 18% of the scattering of those that carry the heat.", "Half of the heat is carried by phonons below 67 cm⁻¹, and nine tenths below 159, in a spectrum that reaches 588 and whose widest gap runs from 291 to 362. Half is carried by free paths of over 13 nm, in modes that hold 1.8% of the heat capacity. Half is carried by phonons that are faster than 2.4 km/s, and half by those that live longer than 6.4 ps. These medians follow whichever modes still carry the heat, so more scattering can raise them.", "By frequency, 16% of the heat is carried below 40 cm⁻¹, and from there, in steps of 20 cm⁻¹, the shares are 24, 14, 12, 10, 9, 6, 3 and 2%, with 5% above 200. By branch, counted from the lowest at each wavevector, the first 6 carry 16, 18, 25, 4, 4 and 2%, and the other 42 together 31%.", "These are the 8 modes with the largest shares of the heat on this mesh of 441 wavevectors, each with its number of equivalent wavevectors, its frequency, speed and lifetime, and their joint share: branch 3 at q = (1/7, 0, 0), ×6, 49 cm⁻¹, 5.8 km/s, 27 ps, 9.5%; branch 3 at q = (1/7, 0, 1/9), ×6, 64 cm⁻¹, 5.8 km/s, 14 ps, 4.2%; branch 3 at q = (0, 0, 1/9), ×2, 45 cm⁻¹, 6.3 km/s, 32 ps, 3.8%; branch 2 at q = (1/7, 0, 0), ×6, 24 cm⁻¹, 2.8 km/s, 48 ps, 3.8%; branch 3 at q = (0, 1/7, 1/9), ×6, 63 cm⁻¹, 5.6 km/s, 12 ps, 3.2%; branch 1 at q = (1/7, 0, 0), ×6, 21 cm⁻¹, 2.4 km/s, 49 ps, 2.9%; branch 1 at q = (0, 1/7, 1/9), ×6, 28 cm⁻¹, 2.5 km/s, 27 ps, 1.5%; branch 1 at q = (1/7, 0, 1/9), ×6, 26 cm⁻¹, 2.4 km/s, 28 ps, 1.3%. The modes nearest Γ also stand for the longer waves that the mesh misses, so their shares, and those of the lowest frequencies, depend on the mesh. The four-phonon rates are sampled at random, so the lifetime and share of a mode that is scattered mostly that way can be far off.", "It would be 25% higher without four-phonon scattering, 2% higher with one isotope of each element, and the same by relaxation times, which treat every collision as resisting the flow. Tunnelling between modes gives 11% of it, or 0.63 W/(m K), which is left out of the shares of the heat above. Our own correction for the longest sound waves, which phono3py's mesh samples poorly, gives 12% of the conductivity. In grains of 100 nm, whose walls scatter every phonon, it is 4.46 W/(m K), or 77% as much. Of the heat in those grains, tunnelling aside, half is carried below 92 cm⁻¹ and nine tenths below 171, and the lowest three branches carry 47%. With the bulk crystal's tunnelling, the conductivity within such a grain is 4.36 W/(m K) along a, 4.36 along b and 4.66 along c. Tunnelling isn't calculated again for the mean values without four-phonon scattering, with one isotope of each element and in grains, but is held at 0.63 W/(m K).", "By the fitted force constants, the lowest optical mode at Γ is 84 cm⁻¹, moving the atoms mostly perpendicular to c, with 73% of its kinetic energy on Zn (33% on Zn2 and 30% on Zn3), 16% on O and 11% on Ca; and the lowest mode of the waves that double the cell, at L, is 44 cm⁻¹, with 41% of its kinetic energy on Ca, 35% on Zn (24% on Zn3 and 11% on Zn2) and 23% on O (16% on O1).", "A separate calculation of its harmonic spectrum, by frozen waves, found no imaginary mode at its own wavevectors."]}, "run_times": {"this_property": ["Drawing of randomly displaced supercells: 2 s on 4 vCPUs (Intel Xeon).", "r²SCAN single point, 88 runs: from 7 s (48 atoms, 12 k-points) to 45 s (80 atoms, 12 k-points) on 16 vCPUs, summing to 23 min.", "r²SCAN single point, 2 runs (48 atoms, 2×2×2 k-mesh): 22 to 23 s each on 4 vCPUs (AMD EPYC).", "r²SCAN DFPT permittivity and Born charges with their ground state (16 atoms, 80 k-points, further k-points of its own for the field's response): 54 s on 16 vCPUs (AMD EPYC).", "phono3py and FourPhonon, phonon Boltzmann transport with three-phonon scattering and randomly sampled four-phonon processes, after a fit of force constants to given forces (16 atoms, 441 three-phonon q-points): 2.9 min on 16 vCPUs (Intel Xeon).", "Together these used 7.2 vCPU-hours."]}}